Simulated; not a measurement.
{"formula": "C16H14CdN4O2Se2", "space_group": "P2_1/c", "property": "effective masses", "method": {"name": "r²SCAN+rVV10 without spin–orbit coupling or phonons, as the bare bands' conductivity masses, averaged over each edge's carriers at 300 K", "program": "The DFT code and BoltzTraP2 26.3.1", "known_error": "We have no test on bands as narrow as its holes', whose masses depend strongly on the functional, and whose real carriers often hop as small polarons, while in our tests the electrons' masses of 12 semiconductors were 8% off HSE06's."}, "notes": ["A carrier's mass is the harmonic mean over directions.", "The distance to the next band is the least at one k-point, among the states within 0.1 eV of the edge.", "A density-of-states mass gives the effective density of states at 300 K, and can lie under the conductivity mass where a band isn't parabolic.", "Coordinates of k are in the reciprocal axes of the conventional cell.", "The remaining notes are on the crystal's structure and ground state.", "The gap in r²SCAN+rVV10 is typically 20 to 30% too narrow, by our tests."], "structure": {"cell": {"a": 5.914, "b": 17.997, "c": 8.48, "beta": 92.59}, "sites": [["Cd", "2a", 0, 0, 0], ["C", "4e", 0.0051, 0.227, 0.2475], ["C", "4e", 0.0365, 0.6638, 0.343], ["C", "4e", 0.1943, 0.2285, 0.3491], ["C", "4e", 0.2815, 0.1056, 0.2636], ["C", "4e", 0.3054, 0.6036, 0.0205], ["C", "4e", 0.3367, 0.1668, 0.3582], ["C", "4e", 0.4592, 0.6697, 0.032], ["C", "4e", 0.493, 0.0672, 0.8521], ["O", "4e", 0.4219, 0.7255, 0.9536], ["N", "4e", 0.0985, 0.1039, 0.1649], ["N", "4e", 0.3256, 0.5626, 0.5877], ["H", "4e", 0.1112, 0.7267, 0.7641], ["H", "4e", 0.1826, 0.6606, 0.4247], ["H", "4e", 0.1522, 0.6182, 0.9515], ["H", "4e", 0.2367, 0.2233, 0.921], ["H", "4e", 0.2617, 0.583, 0.1361], ["H", "4e", 0.3864, 0.0561, 0.2656], ["H", "4e", 0.3914, 0.558, 0.9624], ["Se", "4e", 0.2191, 0.073, 0.7553]], "relaxed_in": "r²SCAN+rVV10", "starting_structure": "a measured one from the Crystallography Open Database"}, "values": {"electron_mass_mₑ": 2.8, "electron_masses_by_direction_mₑ": {"at 19° from the normal to the bc plane": 1.5, "at 19° from c": 3.6, "along b": 7.8}, "electron_density_of_states_mass_mₑ": 2.8, "effective_density_of_conduction_states_at_300_K_per_cm3": 1.2e+20, "conduction_bottom_at": "zone-boundary point k = (0.5, 0, 0)", "distance_to_the_next_conduction_band_eV": 0.0, "hole_mass_mₑ": 8.6, "hole_masses_by_direction_mₑ": {"at 4° from a": 4.4, "at 4° from the normal to the ab plane": 14, "along b": 19}, "hole_density_of_states_mass_mₑ": 6.6, "effective_density_of_valence_states_at_300_K_per_cm3": 4.3e+20, "valence_top_at": "Γ", "distance_to_the_next_valence_band_eV": 0.0}, "ground_state": {"method": "r²SCAN+rVV10", "program": "dft", "energy_above_hull_meV_per_atom": 259, "magnetic_order": "none"}, "notes_on_the_results": {"notes": ["The remaining notes are on the crystal's structure and ground state.", "Its volume ends 7% smaller than in the measured structure from which it began. The calculation leaves out thermal and zero-point expansion."]}, "run_times": {"this_property": ["r²SCAN+rVV10 single point with band energies, 5 runs (78 atoms, 12 k-points): from 16 s (bands at 12 k-points) to 1.9 min (bands at 320 k-points) on 16 vCPUs (AMD EPYC), summing to 5.2 min.", "BoltzTraP2, band interpolation and Boltzmann transport (78 atoms, 12 bands, 165 irreducible k-points): 3 s on 4 vCPUs (Intel Xeon).", "Together these used 83 vCPU-minutes."]}}